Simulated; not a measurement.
{"formula": "Fe2BP3O12", "space_group": "P6_3/m", "property": "relaxed structure and ground state", "method": {"name": "BEEF-vdW", "program": "VASP 6.6.1", "in_general": "The crystal is relaxed with density functional theory in VASP, a plane-wave PAW code, using BEEF-vdW, a nonlocal van der Waals functional that was trained on molecules, solids and surfaces, with spin. DFT starts from a learned potential's guess (PET-MAD or PET-OMat) where that lies near the starting structure, and from the starting structure too where the guess goes far. A few collinear magnetic orders are tried wherever a moment survives, and the relaxation keeps the starting symmetry unless such an order lowers it. All this is at 0 K, for perfectly ordered crystals, without zero-point energy, spin–orbit coupling or a Hubbard U. VASP gives the energies, forces and stresses, and our own optimiser moves the atoms and the cell, with the stress corrected for the finite cutoff."}, "values": {"volume_Å3_per_atom": 12.03, "density_g_per_cm3": 3.12, "formation_energy_eV_per_atom": -1.973, "band_gap_eV": 1.48, "least_direct_gap_eV": 1.51, "magnetic_order": "antiferromagnetic", "net_spin_moment_μB_per_formula_unit": 0.0, "largest_atomic_spin_moment_μB": 3.81}, "structure": {"cell": {"a": 8.133, "c": 7.561}, "sites": [["Fe", "4f", "1/3", "2/3", 0.0443], ["B", "2a", 0, 0, 0.25], ["P", "6h", 0.3599, 0.0448, 0.25], ["O", "6h", 0.056, 0.1891, 0.25], ["O", "6h", 0.124, 0.5199, 0.25], ["O", "12i", 0.1635, 0.7301, 0.5819]], "relaxed_in": "BEEF-vdW", "starting_structure": "a measured one from the Crystallography Open Database", "before_relaxation": {"space_group": "P6_3/m", "cell": {"a": 8.031, "c": 7.409}, "sites": [["Fe", "4f", "1/3", "2/3", 0.0481], ["B", "2a", 0, 0, 0.25], ["P", "6h", 0.3604, 0.045, 0.25], ["O", "6h", 0.0571, 0.1904, 0.25], ["O", "6h", 0.1263, 0.5214, 0.25], ["O", "12i", 0.1624, 0.7282, 0.5797]]}}, "measured": ["Measured at an unlisted temperature: a = 8.031 Å and c = 7.409 Å (Zhang et al., Journal of Solid State Chemistry, 2010; COD 1563586). The relaxed volume is 4.7% larger. In the measured cell, the relaxed fractional coordinates put every atom within 0.03 Å of its measured place."], "notes_on_the_results": {"notes": ["Relaxed Fe₂BP₃O₁₂: space group P6_3/m, 36 atoms in the primitive cell, 12.03 Å³ per atom, 3.12 g/cm³", "Neighbours: Fe has 6 O (3 at 1.95 and 3 at 2.17 Å) [FeO₆ octahedron, uneven bonds, angles 74 to 98°]. B has 3 O at 1.37 Å. P has 4 O (2 at 1.53, 1 at 1.54 and 1 at 1.60 Å). O1 has 1 B at 1.37 Å and 1 P at 1.60 Å (B–O–P 137°). O2 has 1 P at 1.54 Å and 2 Fe at 2.17 Å. O3 has 1 P at 1.53 Å and 1 Fe at 1.95 Å (P–O–Fe 142°). The shortest Fe–Fe distance is 3.11 Å.", "Formation energy: −1.973 eV per atom, from ferromagnetic bcc Fe (space group Im-3m), α-rhombohedral B (space group R-3m), black P (space group Cmce; measured enthalpies usually start from red P or else from white P, which lies higher) and O₂ molecules.", "Magnetism: antiferromagnetic, with no net moment. Spins are opposed in all of the Fe–Fe pairs at 3.11 Å and in all at 4.45 Å. The spins form alternating (111) layers, 1.8 Å apart. The moments within atomic spheres, whose radii are about 0.4 of each atom's shortest bond and so grow with it, are Fe ±3.81, O3 ±0.11 μB.", "This is the lowest state found from ten collinear starts. On the structure relaxed from parallel spins, rougher runs with fewer k-points give the states these energies in meV per Fe, by the share of Fe–Fe pairs that are opposed: this order (all at 3.10 Å and none at 4.74 Å), −35; all at 3.10 Å and 1/3 at 4.74 Å, −31; all at 3.10 Å and 2/3 at 4.74 Å, −25; none at 3.10 Å and all at 4.74 Å, −21; parallel, 0. With each relaxed and with the full k-points, this state lies 35 meV per Fe below parallel spins. The list leaves out further states, from −18.7 up.", "Band gap (BEEF-vdW): 1.48 eV, indirect, from L to Γ. The least direct gap is 1.51 eV, at A."]}, "run_times": {"this_calculation": ["The learned potential PET-OMat, first guess at the structure, which DFT may not use (36 atoms): 12 s on 4 vCPUs (AMD EPYC).", "VASP, BEEF-vdW single point, 14 runs: from 52 s (36 atoms, 3×3×3 k-mesh, light settings) to 32 min (72 atoms, 24 k-points, spin-polarised, light settings) on 32 vCPUs, summing to 2.1 h.", "The learned potential PET-OMat, finite-difference Hessian to precondition DFT's relaxation, 2 runs (36 atoms): 12 s each on 4 vCPUs (Intel Xeon).", "VASP, BEEF-vdW relaxation, 2 runs (36 atoms, 3×3×3 k-mesh, spin-polarised): 8.8 min (3 steps) and 15 min (4 steps) on 32 vCPUs.", "VASP, BEEF-vdW single point with band energies (36 atoms, 4×4×4 k-mesh, bands at 89 k-points, spin-polarised): 25 min on 32 vCPUs (Intel Xeon).", "Together these used 93 vCPU-hours."]}}